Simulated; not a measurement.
{"formula": "Zr2CoRhAs2", "space_group": "Pm", "property": "relaxed structure and formation energy", "method": {"name": "r²SCAN", "program": "dft", "known_error": "On compounds other than oxides and halides in our tests, it missed measured formation enthalpies by 0.06 eV per atom and volumes by 1.6% on average. Its competing phases and elements may have used any of our builds. Put on one zero, their energies agreed within 0.13 meV per atom in nine of ten, but about one magnetic run in fifty ended in another state."}, "notes": ["A learned potential took the relaxation's first steps, and DFT finished it. No distortion of lower symmetry was looked for, except any that an order of spins or orbitals brings, so the crystal may be unstable against one.", "The hull is built from a list of measured and predicted phases of these elements, in the same method. Most of those were relaxed by a learned potential and then loosely by DFT, which in a few left the potential's cell as it was.", "In our tests the cohesive energies of 22 transition metals missed by 0.4 eV per atom on average, and a compound carries its elements' errors in proportion.", "A label such as Zr1 counts that element's sites, in the structure's order.", "Our list of phases has no other structure of this formula, so none was compared.", "r²SCAN puts the magnetic metals Cr, Fe and Co too low in energy beside many of their compounds, so one that has been made can seem unstable, most of all where that element is among its competing phases. In our tests, the formation energies of CoSb, Co₂P, Zr₂Co, HfCo₂, FeGe, FeSi and Cr₃Si lay about 0.1 to 0.2 eV per atom above measured ones, but those of Pt's alloys with Cr or Fe (CrPt₃, FePt, FePt₃ and Fe₃Pt) lay about as far below.", "The gap in r²SCAN is typically 20 to 30% too narrow, by our tests."], "values": {"formation_energy_eV_per_atom": -1.008, "energy_above_hull_meV_per_atom": 20, "cohesive_energy_eV_per_atom": 5.56, "band_gap_eV": 1.14, "gap_is_direct": false, "least_direct_gap_eV": 1.26, "density_g_per_cm3": 7.81, "volume_Å3_per_atom": 17.51, "magnetic_order": "none", "dimensions_of_bonding": 3, "is_polar": true, "nearest_neighbours_Å": {"Co–As": 2.49, "Zr–Co": 2.49, "Zr–Rh": 2.58}, "neighbours": {"Zr1, Zr4 and Zr6": "2 Co at 2.49 to 2.54 Å, 2 Rh at 2.61 to 2.63 Å and 6 As at 2.85 to 3.14 Å", "Zr2": "1 Co at 2.54 Å, 3 Rh at 2.60 Å and 6 As at 2.92 to 3.08 Å", "Zr3 and Zr8": "3 Co at 2.55 to 2.57 Å, 1 Rh at 2.64 to 2.65 Å and 6 As at 2.89 to 2.97 Å", "Zr5": "3 Co (1 at 2.50 and 2 at 2.54 Å), 1 Rh at 2.62 Å and 6 As at 2.87 to 3.03 Å", "Zr7": "4 Rh (2 at 2.58, 1 at 2.59 and 1 at 2.61 Å) and 6 As (2 at 3.02, 2 at 3.04 and 2 at 3.05 Å)", "Co1, Co2, Co3 and Co4": "4 As at 2.49 to 2.57 Å and 4 Zr at 2.49 to 2.57 Å [CoAs₄ tetrahedron]", "Rh1, Rh2, Rh3 and Rh4": "4 Zr at 2.58 to 2.65 Å and 4 As at 2.60 to 2.65 Å [RhAs₄ tetrahedron]", "As1": "4 Co (1 at 2.52, 2 at 2.55 and 1 at 2.57 Å) and 6 Zr (1 at 2.90 and 5 at 2.92 Å)", "As2, As5 and As8": "2 Co at 2.53 to 2.55 Å, 2 Rh at 2.61 to 2.64 Å and 6 Zr at 2.85 to 3.14 Å", "As3, As4 and As6": "1 Co at 2.49 to 2.52 Å, 3 Rh at 2.60 to 2.65 Å and 6 Zr at 2.92 to 3.11 Å", "As7": "3 Co at 2.55 Å, 1 Rh at 2.60 Å and 6 Zr at 2.89 to 3.03 Å"}, "lowest_mixture_of_other_formulas": [{"formula": "ZrCoAs", "space_group": "F-43m", "share_of_atoms": 0.5, "formation_energy_eV_per_atom": -0.89, "structure_is_by_analogy": true}, {"formula": "ZrRhAs", "space_group": "Pnma", "share_of_atoms": 0.5, "formation_energy_eV_per_atom": -1.164, "structure_is_by_analogy": true}], "energy_above_that_mixture_meV_per_atom": 20}, "structure": {"cell": {"a": 7.292, "b": 4.194, "c": 13.94, "beta": 99.76}, "sites": [["Zr", "1a", 0, 0, 0], ["Zr", "1a", 0.2407, 0, 0.7484], ["Zr", "1a", 0.4882, 0, 0.4875], ["Zr", "1a", 0.7518, 0, 0.2484], ["Zr", "1b", 0.2354, 0.5, 0.2462], ["Zr", "1b", 0.4805, 0.5, 0.9935], ["Zr", "1b", 0.7386, 0.5, 0.7442], ["Zr", "1b", 0.9891, 0.5, 0.4877], ["Co", "1a", 0.0563, 0, 0.1851], ["Co", "1a", 0.3007, 0, 0.9333], ["Co", "1a", 0.8042, 0, 0.4295], ["Co", "1b", 0.3013, 0.5, 0.4283], ["Rh", "1a", 0.5504, 0, 0.6795], ["Rh", "1b", 0.0519, 0.5, 0.6807], ["Rh", "1b", 0.5548, 0.5, 0.1836], ["Rh", "1b", 0.8036, 0.5, 0.9343], ["As", "1a", 0.1178, 0, 0.3688], ["As", "1a", 0.3591, 0, 0.1192], ["As", "1a", 0.6066, 0, 0.8723], ["As", "1a", 0.8626, 0, 0.6107], ["As", "1b", 0.1217, 0.5, 0.8728], ["As", "1b", 0.3608, 0.5, 0.6103], ["As", "1b", 0.6171, 0.5, 0.3726], ["As", "1b", 0.8758, 0.5, 0.1244]], "relaxed_in": "r²SCAN", "before_relaxation": {"source": "a calculated one from the Open Quantum Materials Database", "space_group": "Pm", "cell": {"a": 7.343, "b": 4.223, "c": 14.039, "beta": 99.76}, "sites": [["Zr", "1a", 0, 0, 0], ["Zr", "1a", 0.2411, 0, 0.7486], ["Zr", "1a", 0.487, 0, 0.4874], ["Zr", "1a", 0.7504, 0, 0.2484], ["Zr", "1b", 0.2331, 0.5, 0.246], ["Zr", "1b", 0.4798, 0.5, 0.9933], ["Zr", "1b", 0.7387, 0.5, 0.7442], ["Zr", "1b", 0.9878, 0.5, 0.4877], ["Co", "1a", 0.0545, 0, 0.1849], ["Co", "1a", 0.3008, 0, 0.9331], ["Co", "1a", 0.8028, 0, 0.4298], ["Co", "1b", 0.2998, 0.5, 0.4285], ["Rh", "1a", 0.5504, 0, 0.6792], ["Rh", "1b", 0.052, 0.5, 0.6805], ["Rh", "1b", 0.5529, 0.5, 0.1835], ["Rh", "1b", 0.8034, 0.5, 0.9341], ["As", "1a", 0.1163, 0, 0.3689], ["As", "1a", 0.358, 0, 0.1191], ["As", "1a", 0.6069, 0, 0.8721], ["As", "1a", 0.8623, 0, 0.6108], ["As", "1b", 0.1214, 0.5, 0.8726], ["As", "1b", 0.3604, 0.5, 0.6103], ["As", "1b", 0.6154, 0.5, 0.3724], ["As", "1b", 0.8737, 0.5, 0.1241]]}}, "notes_on_the_results": {"notes": ["Through its 6 As, each Zr shares faces with 0 to 3 Co and 1 to 4 Rh, edges with 12 Zr, and corners with 6 Zr (Zr–As–Zr 177 to 180°), 4 to 10 Co and 2 to 8 Rh. Through its 4 As, each Co shares faces with 4 Zr, and corners with 12 Zr, 3 to 8 Co (Co–As–Co 109 to 112°) and 4 to 9 Rh. Through its 4 As, each Rh shares faces with 4 Zr, and corners with 12 Zr, 4 to 9 Co and 3 to 8 Rh (Rh–As–Rh 106 to 109°).", "The formation energy is relative to ω-Zr (lower in r²SCAN than its usual form), ferromagnetic fcc Co (lower in r²SCAN than its usual form), fcc Rh and black As (not its usual form).", "No moments survive from a start with parallel spins.", "The band gap is indirect, from Γ to the zone-boundary point k = (0.5, 0.5, −0.5). The least direct gap lies at Γ. Here k is in the reciprocal axes of the conventional cell."]}, "run_times": {"relaxation_and_ground_state": ["The learned potential PET-OMat, first guess at the structure, which DFT may not use (24 atoms): 7 s on 4 vCPUs (AMD EPYC).", "r²SCAN single point (24 atoms, 24 k-points, spin-polarised): 77 s on 4 vCPUs (AMD EPYC).", "r²SCAN single point (24 atoms, 100 k-points): 26 s on 16 vCPUs (AMD EPYC).", "r²SCAN relaxation (24 atoms, 24 k-points, 4 steps): 19 s on 16 vCPUs (AMD EPYC).", "r²SCAN single point with band energies, 2 runs (24 atoms, 24 k-points): 16 s (bands at 31 k-points) and 33 s (bands at 69 k-points) on 16 vCPUs (AMD EPYC).", "Together these used 31 vCPU-minutes."]}}